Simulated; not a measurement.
{"formula": "RbPuSnS3", "space_group": "P2_1/m", "property": "Mössbauer parameters", "of": {"nucleus": "119Sn"}, "method": {"name": "r²SCAN+rVV10", "program": "dft", "known_error": "In our tests its isomer shifts missed 27 measured ones by 0.12 mm/s on average, and its splittings were typically a quarter off, and too large for tin(II)."}, "notes": ["The parameters are for atoms at rest. Velocities are for the γ ray of 23.87 keV. The splitting has the sign of eQVzz, for the excited level's tabulated quadrupole moment Q of −132 mb (Stone, IAEA, INDC(NDS)-0833, 2021).", "The hyperfine field rests on the calculated magnetic order, leaves out its orbital and dipolar parts, and isn't given as a value. At Sb in Pd₂MnSb it was 15% too large (Phys. Rev. C 13, OSTI 7362589).", "The isomer shift is against CaSnO₃ or SnO₂, from the density at the nucleus by a straight line that is fitted to the measured shifts of 27 sites. How well it ranks similar crystals hasn't been tested.", "Spin–orbit coupling is left out, which can move the gradients at and beside Pu and Sn. In our tests it moved some heavy elements' by next to nothing, and Bi's in Bi₂Se₃ by over half.", "The gradients are those of the magnetic state, whose order, uneven filling of the orbitals or slight distortion can give a site a gradient or an asymmetry that the structure's symmetry forbids.", "A range runs over a site's atoms, which the magnetic state makes differ.", "The remaining notes are on the crystal's structure and ground state.", "A partly filled 5f shell has several states in r²SCAN, and a calculation can end in one that is up to 0.1 eV per atom above the lowest, with another gap and another ranking of the magnetic orders.", "r²SCAN puts the filled 5f levels of plutonium too high and the empty ones too low, so the real gap may be much wider than r²SCAN's.", "With spin–orbit coupling a gap in r²SCAN+rVV10 is usually too narrow, so it needn't be nearer the real one than the gap without.", "r²SCAN+rVV10 can choose the wrong magnetic order, or give one to a crystal that really has none."], "caution": "The crystal's structure or ground state is in some doubt; see the notes after the results.", "structure": {"cell": {"a": 8.36, "b": 4.083, "c": 11.329, "beta": 107.1}, "sites": [["Rb", "2e", 0.2175, 0.25, 0.2529], ["Pu", "2e", 0.6393, 0.25, 0.15], ["Sn", "2e", 0.1559, 0.25, 0.5623], ["S", "2e", 0.1158, 0.25, 0.7745], ["S", "2e", 0.5976, 0.25, 0.8997], ["S", "2e", 0.6381, 0.25, 0.3997]], "relaxed_in": "r²SCAN+rVV10", "starting_structure": "a calculated one from the Alexandria database"}, "values": {"sites": {"Sn": {"isomer_shift_mm_per_s": {"from": 2.8, "to": 2.81}, "quadrupole_splitting_mm_per_s": 1.12, "Vzz_1e21_V_per_m2": -13.6, "asymmetry": {"from": 0.0, "to": 0.02}, "contact_hyperfine_field_T": null}}}, "ground_state": {"method": "r²SCAN+rVV10", "program": "dft", "energy_above_hull_meV_per_atom": 42, "magnetic_order": "ferromagnetic", "kind_of_order_is_decided_in_this_method": false}, "notes_on_the_results": {"notes": ["At Sn the calculation gives a contact hyperfine field of +0.2 to +0.4 T, counted as positive along the crystal's net spin moment.", "By Löwdin's projections, Sn's valence shell holds 1.62 s and 1.98 p electrons, of which the p orbital along the axis of Vzz holds 0.77 electrons, and the two across it 0.60 each on average. These counts move charge from anions to cations, so they compare only between sites with like neighbours, and to about 0.03 electron. In our tests an imbalance of under 0.2 electron followed the gradient poorly. In a few test crystals an s electron was worth about +3.6 mm/s of shift, and a p electron −0.4.", "The remaining notes are on the crystal's structure and ground state.", "The ground state's moments on plutonium are the spins alone, without the orbital moments that spin–orbit coupling brings. The real moments on plutonium, and their order, may be quite different, or they may vanish.", "The magnetic order is undecided, since an order that lay near or below parallel spins in rougher runs has no final run on this structure.", "A distortion to a lower symmetry shifts atoms by up to 0.01 Å, which is averaged out in the structure that is given."]}, "run_times": {"this_property": ["r²SCAN+rVV10 single point with electric field gradients, with its SCF unconverged (48 atoms, 36 k-points, spin-polarised): 33 min on 16 vCPUs (Intel Xeon).", "r²SCAN+rVV10 single point with electric field gradients (48 atoms, 36 k-points, spin-polarised): 45 min on 32 vCPUs (Intel Xeon).", "r²SCAN+rVV10 single point, with its SCF unconverged (48 atoms, 36 k-points, spin-polarised): 32 min on 16 vCPUs (Intel Xeon).", "r²SCAN+rVV10 single point (48 atoms, 36 k-points, spin-polarised): 28 min on 32 vCPUs (Intel Xeon).", "Together these used 57 vCPU-hours."]}}